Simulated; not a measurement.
{"formula": "Ba2CdUO6", "space_group": "Fm-3m", "property": "Bader charges", "method": {"name": "r²SCAN, with Bader's analysis of the density", "program": "our DFT code", "known_error": "In our tests on over 100 crystals, our DFT code's and VASP's mean charges of an element differed by 0.01 e in the median, and by about 0.3 e at most, in perchlorates, where our DFT code's match a calculation with all the electrons."}, "notes": ["A Bader charge is not an oxidation state: in a salt it's usually smaller, and in an alloy it also counts how the atoms share the space.", "Our own script averages the atoms' charges, and gives any maximum of the density on a bond between two like atoms of a non-metal or metalloid to those atoms.", "The values leave out spin–orbit coupling.", "The remaining notes are on the crystal's structure and ground state.", "A real form can lie above another if it is made at high pressure or temperature. DFT can also misrank two forms, as r²SCAN puts rutile above anatase, and hcp Co above bcc.", "Where empty 5f levels set the gap, that in r²SCAN can be far narrower than a hybrid functional's, and we haven't tested it against measurement.", "With spin–orbit coupling a gap in r²SCAN is usually too narrow, so it needn't be nearer the real one than the gap without."], "caution": "The crystal's structure or ground state is in some doubt; see the notes after the results.", "values": {"mean_charges_e": {"Ba": 1.62, "Cd": 1.34, "U": 2.9, "O": -1.25}, "mean_basin_volumes_Å3": {"Ba": 24.3, "Cd": 13.4, "U": 13.6, "O": 14.4}}, "structure": {"cell": {"a": 8.651}, "sites": [["Ba", "8c", 0.25, 0.25, 0.25], ["Cd", "4a", 0, 0, 0], ["U", "4b", 0.5, 0.5, 0.5], ["O", "24e", 0.2606, 0, 0]], "relaxed_in": "r²SCAN", "starting_structure": "a calculated one from the Materials Project"}, "ground_state": {"method": "r²SCAN", "program": "our DFT code", "energy_above_hull_meV_per_atom": 20, "magnetic_order": "none"}, "notes_on_the_results": {"notes": ["The remaining notes are on the crystal's structure and ground state.", "The crystal lies 20 meV per atom above another structure of this formula, one from OQMD in space group C2/m."]}, "run_times": {"this_property": ["Our DFT code, r²SCAN single point with Bader charges (10 atoms, 6×6×6 k-mesh): 11 s on 4 vCPUs (AMD EPYC)."]}}